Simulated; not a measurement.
{"formula": "Ta2VRh9", "space_group": "P4/mmm", "property": "relaxed structure and formation energy", "method": {"name": "r²SCAN", "program": "dft", "known_error": "On alloys and other crystals with few anions or none in our tests, it missed measured formation enthalpies by 0.05 eV per atom and volumes by 1.5% on average. Its competing phases and elements may have used any of our builds. Put on one zero, their energies agreed within 0.13 meV per atom in nine of ten, but about one magnetic run in fifty ended in another state."}, "notes": ["A learned potential took the relaxation's first steps, and DFT finished it. No distortion of lower symmetry was looked for, except any that an order of spins or orbitals brings, so the crystal may be unstable against one.", "The values with spin–orbit coupling rest on a further run, with no atom moved. All the others leave it out.", "The hull is built from a list of measured and predicted phases of these elements, in the same method. Most of those were relaxed by a learned potential and then loosely by DFT, which in a few left the potential's cell as it was.", "In our tests the cohesive energies of 22 transition metals missed by 0.4 eV per atom on average, and a compound carries its elements' errors in proportion.", "The states at the Fermi level are averaged over about 0.1 eV.", "A label such as Rh1 counts that element's sites, in the structure's order.", "The formation energy is relative to bcc Ta, bcc V and fcc Rh.", "Our list of phases has no other structure of this formula, so none was compared."], "structure": {"cell": {"a": 3.836, "c": 11.497}, "sites": [["Ta", "2g", 0, 0, 0.3311], ["V", "1a", 0, 0, 0], ["Rh", "1c", 0.5, 0.5, 0], ["Rh", "2e", 0, 0.5, 0.5], ["Rh", "2h", 0.5, 0.5, 0.3312], ["Rh", "4i", 0, 0.5, 0.1608]], "relaxed_in": "r²SCAN", "before_relaxation": {"source": "a calculated one from the Alexandria database", "space_group": "P4/mmm", "cell": {"a": 3.872, "c": 11.603}, "sites": [["Ta", "2g", 0, 0, 0.3313], ["V", "1a", 0, 0, 0], ["Rh", "1c", 0.5, 0.5, 0], ["Rh", "2e", 0, 0.5, 0.5], ["Rh", "2h", 0.5, 0.5, 0.3311], ["Rh", "4i", 0, 0.5, 0.161]]}}, "values": {"formation_energy_eV_per_atom": -0.566, "energy_above_hull_meV_per_atom": 8, "cohesive_energy_eV_per_atom": 6.36, "band_gap_eV": 0.0, "states_at_fermi_level_per_eV_per_atom": 0.48, "unenhanced_sommerfeld_coefficient_mJ_per_K2_per_mol_of_atoms": 1.13, "density_g_per_cm3": 13.14, "volume_Å3_per_atom": 14.1, "magnetic_order": "none", "formation_energy_with_spin_orbit_eV_per_atom": -0.566, "band_gap_with_spin_orbit_eV": 0.0, "states_at_fermi_level_with_spin_orbit_per_eV_per_atom": 0.48, "dimensions_of_bonding": 3, "is_polar": false, "nearest_neighbours_Å": {"Rh–Rh": 2.66, "V–Rh": 2.66, "Ta–Rh": 2.71}, "neighbours": {"Ta": "12 Rh (4 at 2.71, 4 at 2.73 and 4 at 2.74 Å) [cuboctahedron]", "V": "12 Rh (8 at 2.66 and 4 at 2.71 Å) [cuboctahedron]", "Rh1": "8 Rh at 2.66 Å and 4 V at 2.71 Å [cuboctahedron]", "Rh2": "8 Rh (4 at 2.71 and 4 at 2.73 Å) and 4 Ta at 2.73 Å [cuboctahedron]", "Rh3": "4 Ta at 2.71 Å and 8 Rh (4 at 2.73 and 4 at 2.74 Å) [cuboctahedron]", "Rh4": "2 V at 2.66 Å, 8 Rh (2 at 2.66, 4 at 2.71 and 2 at 2.74 Å) and 2 Ta at 2.74 Å [cuboctahedron]"}, "shortest_distances_of_other_pairs_Å": {"Ta–V": 3.81, "Ta–Ta": 3.84, "V–V": 3.84}, "lowest_mixture_of_other_formulas": [{"formula": "TaRh3", "space_group": "Pm-3m", "share_of_atoms": 0.667, "formation_energy_eV_per_atom": -0.649, "structure_is_from": "the Materials Project"}, {"formula": "VRh3", "space_group": "P6_3/mmc", "share_of_atoms": 0.333, "formation_energy_eV_per_atom": -0.424, "structure_is_from": "the Materials Project"}], "energy_above_that_mixture_meV_per_atom": 8}, "notes_on_the_results": {"notes": ["The VRh₃ in the mixture lies 9 meV per atom below a measured form, which is in space group Pm-3m (COD 1523066).", "No lower state came from starting with parallel spins."]}, "run_times": {"relaxation_and_ground_state": ["The learned potential PET-OMat, first guess at the structure, which DFT may not use (12 atoms): 12 s on 4 vCPUs (AMD EPYC).", "r²SCAN single point, 5 runs (12 atoms): from 9 s (243 k-points, light settings) to 17 s (243 k-points, spin-polarised, light settings) on 4 vCPUs (AMD EPYC), summing to 75 s.", "r²SCAN relaxation (12 atoms, 256 k-points, 5 steps): 13 s on 16 vCPUs (AMD EPYC).", "r²SCAN single point with band energies (12 atoms, 256 k-points, bands at 126 k-points): 10 s on 16 vCPUs (AMD EPYC).", "r²SCAN single point with density of states (12 atoms, 128 k-points, 1,024-point k-mesh for the density of states): 17 s on 4 vCPUs (AMD EPYC).", "r²SCAN+SOC single point with density of states (12 atoms, 128 k-points, 1,024-point k-mesh for the density of states): 47 s on 16 vCPUs (AMD EPYC).", "Together these used 26 vCPU-minutes."]}}